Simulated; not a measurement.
{"material": "amorphous Ta₀.₉Al₀.₁O₂.₄ on Ge", "family": "amorphous insulators on silicon, germanium and other cubic channels", "design": {"channel": "Ge", "host": "Ta", "guest": "Al", "share": 0.1, "nitrogen": 0}, "what": "one periodic stack of amorphous Ta₀.₉Al₀.₁O₂.₄ and Ge(001), with two interfaces", "formula": "Al4Ta32Ge88O102", "method": "A stack is periodic, with two abrupt interfaces on Ge(001), and has no native oxide, interlayer, hydrogen or fixed charge. The insulator has just enough extra anions to take the electrons of the faces' cut bonds. The insulator was melted and quenched between the faces by the learned potential PET-MAD, with every mass set to 25 u, under restraints that keep the channel whole, its back bonds free of anions, the anions apart and the film unpolarised. Then r²SCAN relaxed it for up to about eight steps at one k-point, with the channel's inner planes held, and lined up the two sides by the potentials at their atoms. The insulator's edges are medians over 6 cells of the glass alone, which PET-MAD quenched and r²SCAN relaxed. They are from PBE0 with 1/ε∞ of exact exchange, in one snapshot of PET-MAD's zero-point and 300 K vibrations. The channel's edges are HSE06's at r²SCAN's lattice, with the valence edge raised as spin–orbit coupling raises r²SCAN's. The code is our DFT code, but for the channel's lattice and spin–orbit shift and the glass's ε∞, which are VASP's.", "check_against_measurements": {"summary": "This method failed its check, against internal photoemission from one group on 12 channels and photoemission from seven groups on silicon. Between channels, a change in the insulator's conduction edge over the channel's valence edge was 0.68 eV off (root mean square), where 0.5 was allowed and predicting no change gives 0.70. A change of insulator was 0.69 eV off for electrons, against 0.64, and 0.87 for holes, against 0.92. Without silica, both were about twice as far off as predicting no change. Against internal photoemission, the conduction edges of insulators other than silica lay 0.5 eV too low on silicon, on average, and 0.5 eV too high on germanium. Barriers for holes were 0.7 eV too high on average, and Al₂O₃'s and HfO₂'s on silicon 0.9 to 2.3 eV too high. Nine of the alloy channels weren't compared, SiGe among them. The channel's gap, which the barrier for electrons subtracts, is unchecked, as are the density, the permittivity and the bonds.", "properties": {}}, "caveats": ["The potential feels no long-range field, and it sets where the ions near the interface end up, and so the interface's dipole. Melting eight pairs again in r²SCAN moved their mean barriers by up to 0.7 eV, and the standard errors leave that out.", "A stack has a gap if r²SCAN gives it over 0.3 eV at its one k-point. The others are averaged in, and the mean is unsound if they are the majority.", "By our own rule, a cell is partly crystallised if its cations' strongest Bragg peak is over half a perfect crystal's. Glassy ones have 0.15 to 0.4 of it, and some lie between.", "The hybrid's gaps of these glasses can miss those of real films by about 2 eV either way. Silica's is 9.9 eV against a measured 8.9 (Afanas'ev and Stesmans, 2000)."], "this_stack": {"electron_barrier_ev": 1.867, "hole_barrier_ev": 3.262, "r2scan_gap_at_one_k_point_ev": 0.732}, "mean_of_all_stacks": {"electron_barrier_ev": 1.615, "hole_barrier_ev": 3.513, "percent_with_a_gap": 90.0}, "partly_crystallised": false, "strongest_bragg_peak_of_the_cations": 0.171, "mean_atom_of_the_channel_faces": {"bonds_to_insulator_anions": 2.0, "bonds_to_insulator_cations": 0.062, "bonds_along_the_face": 0.0, "share_with_under_four_bonds": 0.0}, "largest_force_left_ev_angstrom": 0.094, "quench_ps": 13.8, "structure_from_learned_potential": {"lattice_angstrom": [[11.361, 0.0, 0.0], [0.0, 11.361, 0.0], [0.0, 0.0, 33.585]], "sites_fractional": [["Ge", 0.0139, 0.0282, 0.4148], ["Ge", 0.2239, 0.222, 0.4236], ["Ge", 0.9735, 0.4687, 0.4256], ["Ge", 0.2412, 0.7779, 0.4227], ["Ge", 0.4612, 0.9708, 0.4303], ["Ge", 0.7654, 0.2649, 0.4218], ["Ge", 0.5263, 0.54, 0.4271], ["Ge", 0.7522, 0.7299, 0.429], ["Ge", 0.1228, 0.3709, 0.3823], ["Ge", 0.3747, 0.1186, 0.3832], ["Ge", 0.1229, 0.8857, 0.3749], ["Ge", 0.3699, 0.6328, 0.3851], ["Ge", 0.6213, 0.3829, 0.3845], ["Ge", 0.8715, 0.1365, 0.3763], ["Ge", 0.6257, 0.8757, 0.3891], ["Ge", 0.875, 0.6193, 0.3818], ["Ge", 0.0025, 0.2539, 0.3366], ["Ge", 0.255, 0.0048, 0.3365], ["Ge", 0.9984, 0.7476, 0.339], ["Ge", 0.2506, 0.5009, 0.3415], ["Ge", 0.4992, 0.2513, 0.3418], ["Ge", 0.7457, 0.9975, 0.3409], ["Ge", 0.5017, 0.7535, 0.3416], ["Ge", 0.7478, 0.4984, 0.3391], ["Ge", 0.125, 0.125, 0.296], ["Ge", 0.375, 0.375, 0.296], ["Ge", 0.125, 0.625, 0.296], ["Ge", 0.375, 0.875, 0.296], ["Ge", 0.625, 0.125, 0.296], ["Ge", 0.875, 0.375, 0.296], ["Ge", 0.625, 0.625, 0.296], ["Ge", 0.875, 0.875, 0.296], ["Ge", 0.0, 0.0, 0.2537], ["Ge", 0.25, 0.25, 0.2537], ["Ge", 0.0, 0.5, 0.2537], ["Ge", 0.25, 0.75, 0.2537], ["Ge", 0.5, 0.0, 0.2537], ["Ge", 0.75, 0.25, 0.2537], ["Ge", 0.5, 0.5, 0.2537], ["Ge", 0.75, 0.75, 0.2537], ["Ge", 0.125, 0.375, 0.2114], ["Ge", 0.375, 0.125, 0.2114], ["Ge", 0.125, 0.875, 0.2114], ["Ge", 0.375, 0.625, 0.2114], ["Ge", 0.625, 0.375, 0.2114], ["Ge", 0.875, 0.125, 0.2114], ["Ge", 0.625, 0.875, 0.2114], ["Ge", 0.875, 0.625, 0.2114], ["Ge", 0.0, 0.25, 0.1691], ["Ge", 0.25, 0.0, 0.1691], ["Ge", 0.0, 0.75, 0.1691], ["Ge", 0.25, 0.5, 0.1691], ["Ge", 0.5, 0.25, 0.1691], ["Ge", 0.75, 0.0, 0.1691], ["Ge", 0.5, 0.75, 0.1691], ["Ge", 0.75, 0.5, 0.1691], ["Ge", 0.125, 0.125, 0.1269], ["Ge", 0.375, 0.375, 0.1269], ["Ge", 0.125, 0.625, 0.1269], ["Ge", 0.375, 0.875, 0.1269], ["Ge", 0.625, 0.125, 0.1269], ["Ge", 0.875, 0.375, 0.1269], ["Ge", 0.625, 0.625, 0.1269], ["Ge", 0.875, 0.875, 0.1269], ["Ge", 0.9982, 0.997, 0.085], ["Ge", 0.2477, 0.2549, 0.0875], ["Ge", 0.9916, 0.505, 0.0872], ["Ge", 0.2507, 0.7492, 0.0848], ["Ge", 0.5048, 0.9951, 0.0866], ["Ge", 0.7499, 0.2498, 0.0814], ["Ge", 0.5, 0.4968, 0.0819], ["Ge", 0.7429, 0.7596, 0.0842], ["Ge", 0.1157, 0.3771, 0.0486], ["Ge", 0.3832, 0.1309, 0.0522], ["Ge", 0.1247, 0.8745, 0.0445], ["Ge", 0.3696, 0.6234, 0.041], ["Ge", 0.6224, 0.3729, 0.0362], ["Ge", 0.871, 0.1102, 0.0407], ["Ge", 0.6137, 0.8749, 0.0384], ["Ge", 0.8689, 0.6316, 0.0461], ["Ge", 0.9937, 0.2548, 0.0055], ["Ge", 0.2552, 0.0159, 0.0123], ["Ge", 0.0204, 0.7243, 0.0055], ["Ge", 0.2202, 0.5083, 0.0048], ["Ge", 0.5055, 0.2175, 0.0001], ["Ge", 0.7209, 0.0145, 0.9954], ["Ge", 0.4924, 0.741, 0.9952], ["Ge", 0.7213, 0.5413, 0.0032], ["O", 0.6153, 0.4437, 0.5886], ["O", 0.853, 0.938, 0.5775], ["O", 0.2339, 0.9512, 0.8267], ["O", 0.382, 0.5855, 0.7288], ["O", 0.2396, 0.4193, 0.9615], ["O", 0.7726, 0.6121, 0.8617], ["O", 0.2253, 0.2214, 0.8968], ["O", 0.8413, 0.146, 0.9138], ["Ta", 0.9265, 0.6448, 0.6867], ["O", 0.271, 0.7272, 0.6662], ["O", 0.1601, 0.5165, 0.7764], ["Ta", 0.923, 0.6881, 0.8455], ["O", 0.2147, 0.9681, 0.6779], ["O", 0.8837, 0.8148, 0.8827], ["O", 0.4843, 0.8235, 0.6503], ["Ta", 0.2365, 0.256, 0.9493], ["O", 0.5862, 0.7347, 0.8331], ["Ta", 0.0143, 0.8549, 0.7511], ["O", 0.9721, 0.3316, 0.6149], ["O", 0.5856, 0.534, 0.8941], ["O", 0.3793, 0.8257, 0.7318], ["O", 0.7335, 0.8371, 0.7866], ["O", 0.0547, 0.3071, 0.5392], ["O", 0.5831, 0.9573, 0.7439], ["O", 0.875, 0.0363, 0.8452], ["Ta", 0.1404, 0.8302, 0.6633], ["O", 0.4573, 0.9146, 0.8106], ["O", 0.5093, 0.2663, 0.4753], ["O", 0.3335, 0.1141, 0.7435], ["Ta", 0.0129, 0.906, 0.5695], ["O", 0.6143, 0.1214, 0.9806], ["Ta", 0.7041, 0.8372, 0.7278], ["O", 0.0596, 0.9507, 0.5183], ["O", 0.7919, 0.5735, 0.9559], ["O", 0.863, 0.7614, 0.7289], ["O", 0.7099, 0.3957, 0.6593], ["O", 0.9945, 0.9444, 0.7006], ["O", 0.1161, 0.1198, 0.4405], ["O", 0.6337, 0.1712, 0.6955], ["O", 0.6629, 0.0741, 0.8069], ["O", 0.9672, 0.7675, 0.9588], ["O", 0.9408, 0.5369, 0.8183], ["O", 0.7837, 0.9956, 0.7232], ["O", 0.7161, 0.3565, 0.9292], ["O", 0.3503, 0.8665, 0.4452], ["O", 0.4546, 0.5023, 0.4718], ["O", 0.6395, 0.6325, 0.4464], ["O", 0.9481, 0.9378, 0.4508], ["O", 0.0445, 0.0768, 0.5893], ["Ta", 0.0054, 0.4623, 0.7752], ["Ta", 0.3271, 0.5307, 0.7766], ["O", 0.9791, 0.7613, 0.652], ["O", 0.5764, 0.2544, 0.8643], ["Ta", 0.3951, 0.3623, 0.4953], ["O", 0.8689, 0.3657, 0.4438], ["O", 0.1858, 0.1371, 0.9867], ["Al", 0.5994, 0.1382, 0.4885], ["O", 0.1732, 0.9258, 0.7547], ["O", 0.3517, 0.3715, 0.7707], ["Ta", 0.9596, 0.2055, 0.5747], ["Ta", 0.6556, 0.2681, 0.8209], ["O", 0.6571, 0.4419, 0.8152], ["O", 0.8213, 0.1808, 0.7577], ["Ta", 0.8758, 0.2954, 0.9306], ["O", 0.0002, 0.3035, 0.7846], ["Ta", 0.4246, 0.7143, 0.6921], ["Ta", 0.6627, 0.1034, 0.7455], ["O", 0.2552, 0.4709, 0.5172], ["O", 0.8632, 0.18, 0.6746], ["O", 0.5743, 0.2276, 0.6188], ["O", 0.0446, 0.5385, 0.6664], ["Ta", 0.6463, 0.5397, 0.632], ["Ta", 0.6221, 0.9089, 0.8205], ["O", 0.5534, 0.2302, 0.772], ["Ta", 0.7512, 0.5073, 0.908], ["O", 0.0305, 0.5102, 0.4738], ["O", 0.0411, 0.6652, 0.8811], ["Al", 0.5584, 0.3009, 0.5729], ["O", 0.4309, 0.5409, 0.822], ["O", 0.0668, 0.5385, 0.5689], ["Ta", 0.7355, 0.0567, 0.5552], ["Ta", 0.5828, 0.5739, 0.8401], ["O", 0.6286, 0.9761, 0.5942], ["Ta", 0.7097, 0.2369, 0.6491], ["O", 0.1299, 0.8576, 0.6076], ["O", 0.7183, 0.1687, 0.4571], ["O", 0.0431, 0.2683, 0.9528], ["O", 0.8, 0.184, 0.6014], ["O", 0.9655, 0.0172, 0.7728], ["O", 0.8185, 0.2523, 0.8345], ["Ta", 0.3177, 0.8806, 0.93], ["O", 0.5863, 0.7273, 0.7194], ["O", 0.8606, 0.3287, 0.9875], ["Ta", 0.0594, 0.8177, 0.9147], ["O", 0.2911, 0.7089, 0.7959], ["O", 0.7732, 0.9542, 0.9508], ["O", 0.0884, 0.152, 0.7185], ["Ta", 0.6267, 0.8402, 0.6247], ["O", 0.4284, 0.3355, 0.5485], ["O", 0.8728, 0.1426, 0.533], ["O", 0.9022, 0.4275, 0.8975], ["O", 0.5972, 0.6265, 0.9898], ["O", 0.7896, 0.6022, 0.6612], ["O", 0.7208, 0.8561, 0.6685], ["Ta", 0.0996, 0.4566, 0.5216], ["Al", 0.3923, 0.2212, 0.7734], ["O", 0.3987, 0.2377, 0.9616], ["O", 0.2192, 0.7938, 0.8942], ["O", 0.5132, 0.5831, 0.6596], ["O", 0.1682, 0.8789, 0.9572], ["O", 0.9845, 0.7787, 0.8023], ["O", 0.3275, 0.013, 0.897], ["O", 0.2621, 0.29, 0.4689], ["Ta", 0.8319, 0.9785, 0.8965], ["O", 0.2199, 0.3968, 0.6243], ["Ta", 0.242, 0.0974, 0.8526], ["O", 0.4879, 0.0381, 0.4745], ["O", 0.086, 0.1457, 0.836], ["O", 0.9254, 0.5228, 0.7325], ["Ta", 0.3165, 0.8623, 0.7844], ["O", 0.3466, 0.1765, 0.8223], ["Ta", 0.9966, 0.8158, 0.4864], ["O", 0.008, 0.9724, 0.9079], ["O", 0.44, 0.7696, 0.946], ["O", 0.1202, 0.6155, 0.9877], ["Ta", 0.9362, 0.1499, 0.81], ["Ta", 0.08, 0.4551, 0.6196], ["O", 0.6576, 0.6914, 0.603], ["O", 0.1326, 0.7521, 0.4623], ["O", 0.9821, 0.7601, 0.5406], ["O", 0.6871, 0.9984, 0.5091], ["Al", 0.2114, 0.0566, 0.7211], ["O", 0.8527, 0.7381, 0.4702], ["O", 0.6788, 0.9344, 0.8723], ["O", 0.6258, 0.1917, 0.5412], ["O", 0.0852, 0.7398, 0.7176], ["Ta", 0.9332, 0.0992, 0.7155], ["O", 0.3636, 0.9574, 0.9808]]}, "structure_after_r2scan": {"lattice_angstrom": [[11.361, 0.0, 0.0], [0.0, 11.361, 0.0], [0.0, 0.0, 33.585]], "sites_fractional": [["Ge", 0.0142, 0.0261, 0.4159], ["Ge", 0.2213, 0.2263, 0.4233], ["Ge", 0.9757, 0.463, 0.4204], ["Ge", 0.2392, 0.7766, 0.4223], ["Ge", 0.464, 0.9681, 0.4283], ["Ge", 0.7626, 0.2653, 0.4185], ["Ge", 0.529, 0.5392, 0.4223], ["Ge", 0.7539, 0.7293, 0.4268], ["Ge", 0.1233, 0.3675, 0.3791], ["Ge", 0.3756, 0.1209, 0.3848], ["Ge", 0.1219, 0.8857, 0.3753], ["Ge", 0.3671, 0.6318, 0.3845], ["Ge", 0.6215, 0.3826, 0.3815], ["Ge", 0.8706, 0.1314, 0.3768], ["Ge", 0.6261, 0.8742, 0.3881], ["Ge", 0.8784, 0.6205, 0.3811], ["Ge", 1.0, 0.2487, 0.3357], ["Ge", 0.2556, 0.0065, 0.337], ["Ge", 0.9992, 0.7485, 0.3379], ["Ge", 0.2509, 0.5002, 0.3398], ["Ge", 0.4977, 0.2502, 0.3404], ["Ge", 0.7451, 0.9959, 0.3397], ["Ge", 0.5008, 0.7525, 0.3409], ["Ge", 0.7501, 0.4999, 0.3379], ["Ge", 0.125, 0.125, 0.296], ["Ge", 0.375, 0.375, 0.296], ["Ge", 0.125, 0.625, 0.296], ["Ge", 0.375, 0.875, 0.296], ["Ge", 0.625, 0.125, 0.296], ["Ge", 0.875, 0.375, 0.296], ["Ge", 0.625, 0.625, 0.296], ["Ge", 0.875, 0.875, 0.296], ["Ge", 0.0, 0.0, 0.2537], ["Ge", 0.25, 0.25, 0.2537], ["Ge", 0.0, 0.5, 0.2537], ["Ge", 0.25, 0.75, 0.2537], ["Ge", 0.5, 0.0, 0.2537], ["Ge", 0.75, 0.25, 0.2537], ["Ge", 0.5, 0.5, 0.2537], ["Ge", 0.75, 0.75, 0.2537], ["Ge", 0.125, 0.375, 0.2114], ["Ge", 0.375, 0.125, 0.2114], ["Ge", 0.125, 0.875, 0.2114], ["Ge", 0.375, 0.625, 0.2114], ["Ge", 0.625, 0.375, 0.2114], ["Ge", 0.875, 0.125, 0.2114], ["Ge", 0.625, 0.875, 0.2114], ["Ge", 0.875, 0.625, 0.2114], ["Ge", 0.0, 0.25, 0.1691], ["Ge", 0.25, 0.0, 0.1691], ["Ge", 0.0, 0.75, 0.1691], ["Ge", 0.25, 0.5, 0.1691], ["Ge", 0.5, 0.25, 0.1691], ["Ge", 0.75, 0.0, 0.1691], ["Ge", 0.5, 0.75, 0.1691], ["Ge", 0.75, 0.5, 0.1691], ["Ge", 0.125, 0.125, 0.1269], ["Ge", 0.375, 0.375, 0.1269], ["Ge", 0.125, 0.625, 0.1269], ["Ge", 0.375, 0.875, 0.1269], ["Ge", 0.625, 0.125, 0.1269], ["Ge", 0.875, 0.375, 0.1269], ["Ge", 0.625, 0.625, 0.1269], ["Ge", 0.875, 0.875, 0.1269], ["Ge", 0.9991, 0.9955, 0.0835], ["Ge", 0.2506, 0.2523, 0.0869], ["Ge", 0.9941, 0.503, 0.0859], ["Ge", 0.2492, 0.7503, 0.0838], ["Ge", 0.5083, 0.9924, 0.0859], ["Ge", 0.7524, 0.2488, 0.0807], ["Ge", 0.501, 0.497, 0.0816], ["Ge", 0.7464, 0.7569, 0.0831], ["Ge", 0.121, 0.3757, 0.0467], ["Ge", 0.3873, 0.1284, 0.051], ["Ge", 0.1257, 0.8749, 0.0404], ["Ge", 0.3707, 0.6245, 0.0402], ["Ge", 0.6255, 0.3724, 0.0352], ["Ge", 0.8754, 0.112, 0.038], ["Ge", 0.6203, 0.8753, 0.0358], ["Ge", 0.8742, 0.6316, 0.043], ["Ge", 0.999, 0.2566, 0.003], ["Ge", 0.26, 0.0174, 0.0098], ["Ge", 0.0241, 0.7224, 0.9999], ["Ge", 0.2247, 0.5079, 0.0031], ["Ge", 0.5126, 0.2148, 0.9994], ["Ge", 0.7285, 0.0154, 0.9915], ["Ge", 0.4968, 0.7372, 0.9942], ["Ge", 0.7241, 0.541, 0.0008], ["O", 0.6502, 0.4497, 0.5823], ["O", 0.8367, 0.9153, 0.5834], ["O", 0.2601, 0.9662, 0.8175], ["O", 0.4156, 0.5953, 0.7228], ["O", 0.2504, 0.4217, 0.9593], ["O", 0.7966, 0.6129, 0.8547], ["O", 0.2428, 0.221, 0.8949], ["O", 0.8568, 0.1516, 0.9084], ["Ta", 0.9675, 0.6595, 0.6744], ["O", 0.3188, 0.7355, 0.6572], ["O", 0.1866, 0.5222, 0.7703], ["Ta", 0.9403, 0.6971, 0.8344], ["O", 0.2439, 0.9747, 0.6687], ["O", 0.9064, 0.8221, 0.8727], ["O", 0.5411, 0.8234, 0.6459], ["Ta", 0.245, 0.2582, 0.9475], ["O", 0.6167, 0.7355, 0.8209], ["Ta", 0.0463, 0.8669, 0.7429], ["O", 0.9996, 0.3193, 0.6127], ["O", 0.607, 0.5415, 0.8863], ["O", 0.4166, 0.8369, 0.7251], ["O", 0.7792, 0.8382, 0.7826], ["O", 0.0817, 0.2672, 0.5373], ["O", 0.6208, 0.9527, 0.7459], ["O", 0.9021, 0.0456, 0.841], ["Ta", 0.1863, 0.832, 0.6526], ["O", 0.4851, 0.9181, 0.8064], ["O", 0.4948, 0.2492, 0.4731], ["O", 0.3614, 0.1166, 0.7383], ["Ta", 0.0089, 0.8746, 0.5766], ["O", 0.6209, 0.1224, 0.9775], ["Ta", 0.7464, 0.8407, 0.723], ["O", 0.0469, 0.9354, 0.5258], ["O", 0.7932, 0.5814, 0.9533], ["O", 0.9009, 0.7626, 0.7211], ["O", 0.7376, 0.4055, 0.6554], ["O", 0.0125, 0.9596, 0.6953], ["O", 0.1143, 0.124, 0.4396], ["O", 0.6519, 0.175, 0.6927], ["O", 0.6914, 0.0825, 0.8029], ["O", 0.9753, 0.7543, 0.9511], ["O", 0.9504, 0.5534, 0.8016], ["O", 0.8103, 0.0051, 0.7189], ["O", 0.7298, 0.3649, 0.9223], ["O", 0.3515, 0.8654, 0.4421], ["O", 0.4659, 0.4931, 0.4677], ["O", 0.6402, 0.6314, 0.4421], ["O", 0.9578, 0.939, 0.4545], ["O", 0.0378, 0.0484, 0.5959], ["Ta", 0.0328, 0.4695, 0.7641], ["Ta", 0.355, 0.5367, 0.7692], ["O", 0.004, 0.7893, 0.6383], ["O", 0.5997, 0.2655, 0.8583], ["Ta", 0.4022, 0.3644, 0.4947], ["O", 0.8667, 0.3665, 0.4391], ["O", 0.1901, 0.14, 0.9847], ["Al", 0.6011, 0.1329, 0.4871], ["O", 0.2044, 0.9312, 0.7451], ["O", 0.3766, 0.3768, 0.762], ["Ta", 0.9799, 0.1857, 0.5758], ["Ta", 0.6819, 0.2729, 0.8156], ["O", 0.6818, 0.4451, 0.806], ["O", 0.8412, 0.1876, 0.7547], ["Ta", 0.8875, 0.3012, 0.9273], ["O", 0.0228, 0.3102, 0.7746], ["Ta", 0.4705, 0.7243, 0.6856], ["Ta", 0.6894, 0.1074, 0.7426], ["O", 0.2696, 0.4693, 0.5172], ["O", 0.8837, 0.193, 0.6725], ["O", 0.5919, 0.2436, 0.6168], ["O", 0.0822, 0.5694, 0.6462], ["Ta", 0.68, 0.5485, 0.6251], ["Ta", 0.6523, 0.9096, 0.812], ["O", 0.5758, 0.2334, 0.768], ["Ta", 0.7705, 0.5167, 0.904], ["O", 0.0508, 0.4846, 0.4668], ["O", 0.0538, 0.6635, 0.8703], ["Al", 0.5823, 0.3109, 0.5701], ["O", 0.4575, 0.5455, 0.8142], ["O", 0.0621, 0.5013, 0.5536], ["Ta", 0.7403, 0.06, 0.5547], ["Ta", 0.6115, 0.5764, 0.8322], ["O", 0.6286, 0.9904, 0.5929], ["Ta", 0.7274, 0.2462, 0.6474], ["O", 0.1692, 0.8474, 0.5969], ["O", 0.7147, 0.1729, 0.455], ["O", 0.0529, 0.2725, 0.9503], ["O", 0.8122, 0.1856, 0.5996], ["O", 0.9974, 0.0289, 0.7674], ["O", 0.8466, 0.264, 0.8302], ["Ta", 0.3256, 0.8779, 0.9262], ["O", 0.627, 0.7321, 0.7151], ["O", 0.8665, 0.3301, 0.9834], ["Ta", 0.0694, 0.8107, 0.9082], ["O", 0.3186, 0.7189, 0.7872], ["O", 0.7828, 0.9604, 0.9456], ["O", 0.1202, 0.1592, 0.7097], ["Ta", 0.684, 0.8519, 0.6169], ["O", 0.4536, 0.349, 0.5461], ["O", 0.8887, 0.1237, 0.5344], ["O", 0.9224, 0.4374, 0.8966], ["O", 0.5948, 0.6177, 0.9873], ["O", 0.8302, 0.6104, 0.6509], ["O", 0.7632, 0.8617, 0.6647], ["Ta", 0.1231, 0.4114, 0.5108], ["Al", 0.4157, 0.2273, 0.7686], ["O", 0.4056, 0.2375, 0.9612], ["O", 0.2284, 0.7984, 0.8871], ["O", 0.5485, 0.588, 0.6538], ["O", 0.1763, 0.8627, 0.9524], ["O", 0.0195, 0.7875, 0.7928], ["O", 0.3413, 0.0092, 0.8917], ["O", 0.2485, 0.3018, 0.4701], ["Ta", 0.851, 0.9851, 0.8923], ["O", 0.2426, 0.3993, 0.6074], ["Ta", 0.2672, 0.1036, 0.8482], ["O", 0.499, 0.0229, 0.4737], ["O", 0.1114, 0.1576, 0.8317], ["O", 0.9804, 0.5278, 0.7159], ["Ta", 0.3486, 0.8714, 0.7769], ["O", 0.3692, 0.188, 0.818], ["Ta", 0.9956, 0.8111, 0.4887], ["O", 0.0198, 0.9699, 0.9062], ["O", 0.4442, 0.7675, 0.9447], ["O", 0.1244, 0.6118, 0.9842], ["Ta", 0.9621, 0.1592, 0.8065], ["Ta", 0.0995, 0.45, 0.6067], ["O", 0.6895, 0.6976, 0.5959], ["O", 0.1314, 0.753, 0.463], ["O", 0.9746, 0.7431, 0.5432], ["O", 0.6953, 0.9999, 0.5084], ["Al", 0.2422, 0.0624, 0.7127], ["O", 0.8525, 0.7389, 0.4685], ["O", 0.705, 0.9354, 0.8645], ["O", 0.6378, 0.1956, 0.5382], ["O", 0.1149, 0.7551, 0.7035], ["Ta", 0.9623, 0.1133, 0.7118], ["O", 0.3622, 0.9647, 0.975]]}, "definitions": "The barrier for holes is the channel's valence edge less the insulator's, and that for electrons is the insulator's conduction edge less the channel's. By our own rule, the glass's valence edge passes over one filled level for every 20 anions, which in oxides usually puts it 0.2 to 0.7 eV under the highest, and with nitrogen can put it further. Its conduction edge passes over up to as many empty levels that are spread over fewer than ten atoms.", "run_times": ["r²SCAN and HSE06 on the channel's crystal in our DFT code (8 atoms): 44 s on 16 vCPUs (Intel Xeon).", "melt, quench and vibrations of the glass with PET-MAD, 6 runs (102 atoms): 797 to 1,451 s each on 4 vCPUs (AMD EPYC, Intel Xeon).", "r²SCAN relaxation of the glass in our DFT code, 6 runs (102 atoms): 92 to 294 s each on 16 vCPUs (AMD EPYC).", "levels of the glass in our DFT code, once with HSE06 and twice with dielectric-dependent PBE0, 6 runs (102 atoms): 207 to 438 s each on 16 vCPUs (AMD EPYC, Intel Xeon).", "melt and quench of the insulator on the channel with PET-MAD, 10 runs (226 atoms): 741 to 2,084 s each on 16 vCPUs (AMD EPYC, Intel Xeon).", "r²SCAN relaxation of the stack in our DFT code, 10 runs (226 atoms): 244 to 686 s each on 16 vCPUs (AMD EPYC, Intel Xeon)."]}